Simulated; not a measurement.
{"formula": "Sc2Mg3", "space_group": "R-3m", "property": "relaxed structure and formation energy", "method": {"name": "r²SCAN", "program": "dft", "known_error": "On alloys and other crystals with few anions or none in our tests, it missed measured formation enthalpies by 0.05 eV per atom and volumes by 1.5% on average. Its competing phases and elements may have used any of our builds. Put on one zero, their energies agreed within 0.13 meV per atom in nine of ten, but about one magnetic run in fifty ended in another state."}, "notes": ["A learned potential took the relaxation's first steps, and DFT finished it. No distortion of lower symmetry was looked for, except any that an order of spins or orbitals brings, so the crystal may be unstable against one.", "The hull is built from a list of measured and predicted phases of these elements, in the same method. Most of those were relaxed by a learned potential and then loosely by DFT, which in a few left the potential's cell as it was.", "In our tests the cohesive energies of 22 transition metals missed by 0.4 eV per atom on average, and a compound carries its elements' errors in proportion.", "The states at the Fermi level are averaged over about 0.1 eV.", "A label such as Mg1 counts that element's sites, in the structure's order.", "The formation energy is relative to hcp Sc (ferromagnetic in r²SCAN, unlike the real metal; the moments lower that metal by about 40 meV per Sc atom) and hcp Mg."], "caution": "Some of these results are doubtful; see the notes after them.", "values": {"formation_energy_eV_per_atom": 0.031, "energy_above_hull_meV_per_atom": 67, "cohesive_energy_eV_per_atom": 2.61, "band_gap_eV": 0.0, "states_at_fermi_level_per_eV_per_atom": 0.66, "unenhanced_sommerfeld_coefficient_mJ_per_K2_per_mol_of_atoms": 1.56, "density_g_per_cm3": 2.27, "volume_Å3_per_atom": 23.8, "magnetic_order": "ferromagnetic", "kind_of_order_is_decided_in_this_method": false, "net_moment_μB_per_formula_unit": 0.85, "dimensions_of_bonding": 3, "is_polar": false, "nearest_neighbours_Å": {"Mg–Mg": 3.21, "Sc–Mg": 3.21}, "neighbours": {"Sc": "6 Mg (3 at 3.21 and 3 at 3.23 Å) and 6 Sc at 3.24 Å [cuboctahedron]", "Mg1": "6 Sc at 3.21 Å and 6 Mg at 3.24 Å [cuboctahedron]", "Mg2": "9 Mg (3 at 3.21 and 6 at 3.24 Å) and 3 Sc at 3.23 Å [cuboctahedron]"}, "lowest_mixture_of_other_formulas": [{"formula": "ScMg", "space_group": "Pm-3m", "share_of_atoms": 0.6, "formation_energy_eV_per_atom": -0.039, "structure_is_from": "the Materials Project"}, {"formula": "ScMg3", "space_group": "P6_3/mmc", "share_of_atoms": 0.4, "formation_energy_eV_per_atom": -0.033, "structure_is_from": "the Materials Project"}], "energy_above_that_mixture_meV_per_atom": 67}, "structure": {"cell": {"a": 3.239, "c": 39.29}, "sites": [["Sc", "6c", 0, 0, 0.3998], ["Mg", "3a", 0, 0, 0], ["Mg", "6c", 0, 0, 0.1998]], "relaxed_in": "r²SCAN", "before_relaxation": {"source": "a calculated one from the Alexandria database", "space_group": "R-3m", "cell": {"a": 3.261, "c": 38.797}, "sites": [["Sc", "6c", 0, 0, 0.3998], ["Mg", "3a", 0, 0, 0], ["Mg", "6c", 0, 0, 0.2]]}}, "notes_on_the_results": {"notes": ["Another structure of this formula, one built by analogy with a form of YSc₄Mg₅, in space group P4/mmm, lies 65 meV per atom below the crystal. That structure has a formation energy of −0.035 eV per atom and 23.1 Å³ per atom, and is listed with 10 atoms in its primitive cell. On its own mesh of k-points, that structure's gap is zero in r²SCAN.", "The magnetic order is undecided, since the lowest states are too close to rank with confidence. DFT often gives a metal weak moments that the real one lacks, so this one's may not be real."]}, "run_times": {"relaxation_and_ground_state": ["The learned potential PET-MAD, first guess at the structure, which DFT may not use (5 atoms): 10 s on 4 vCPUs (AMD EPYC).", "r²SCAN single point, 11 runs: from 4 s (5 atoms, 289 k-points, light settings) to 40 s (5 atoms, 1,024 k-points, spin-polarised) on 4 vCPUs (Intel Xeon), summing to 2.8 min.", "r²SCAN single point, 5 runs (10 atoms, spin-polarised): from 6 s (196 k-points, light settings) to 15 s (200 k-points, light settings) on 16 vCPUs, summing to 52 s.", "r²SCAN relaxation (5 atoms, 361 k-points, spin-polarised, 5 steps): 6 s on 16 vCPUs (AMD EPYC).", "r²SCAN single point with band energies (5 atoms, 1,024 k-points, bands at 165 k-points, spin-polarised): 7 s on 16 vCPUs (AMD EPYC).", "Together these used 29 vCPU-minutes."]}}